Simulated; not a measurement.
{"material": "I4/mmm In(101) on P6₃/mmc AgCoO₂(0001)", "family": "metals on semiconductors and insulators", "design": {"substrate": "AgCoO2", "film": "In", "fit": 1}, "method": "One abrupt interface between two stoichiometric slabs in vacuum, at 0 K, with the film strained to the substrate. Indices are on the axes of each space group's standard setting. Each crystal was relaxed beforehand in r²SCAN+rVV10 in VASP. The learned potential PET-MAD ranked its faces and endings, and with D3 chose the arrangement, and but for magnetic metals and some other magnets set the film's thinning and inner displacements and each slab's far face, which DFT holds as they are. r²SCAN+rVV10 in our DFT code (PAW, 480 eV, dipole correction) relaxed up to 6 Å on each side of the interface, and the same atoms of each slab alone, for up to three pairs of endings. The values are those of the pair with the highest work of separation less the cost of its two cuts, which is the potential's less what the bare slabs gain in DFT. Band edges are those of the unstrained bulk crystals in HSE06, plus any spin–orbit shift from r²SCAN in VASP, lined up by the atoms' potentials in each slab's middle, and followed to the interface along any field there.", "check_against_measurements": {"summary": "The barriers were compared with published measurements on 249 pairs, whatever face was measured and with a pair's two barriers related by its measured gap, and were 0.45 eV off for electrons and 0.53 for holes (root mean square), with the largest misses on wide gaps. Their differences between two substrates under one metal beat predicting none, though for electrons only narrowly without the gaps of over 5 eV, but those between two metals on one substrate didn't: they were 0.44 eV off against 0.38, though 70% of those measured at 0.2 eV or more had the right sign. The works were compared with those of 62 pairs, mostly from liquid drops on ceramics or glass and then raised by 28% (the median by which the solid metals' calculated surface energies exceed their liquids' measured surface tensions), and were 0.76 J/m² too high on average, most of all on nitrides, SiC and diamond, and their differences were worse than predicting none (1.04 against 0.54 J/m²). The dipole is unchecked. Where two metals' barriers were calculated to differ by 0.65 eV or more, the measured difference was typically a third of that, so a ranking of metals is the calculation's, and may not hold in real contacts. The 25 electron barriers that were calculated at 0.6 eV or less, with 1.5 eV or more for holes, were 0.5 eV too low on average. About a fifth of the library was added after this comparison: most of its magnets, ordered alloys and semimetals, every crystal of over 24 atoms, and those with Pr, Nd or a noble gas. Eleven electron barriers with those metals, seven of them Cr's, were then 0.77 eV off, or 0.43 without Cr on BN, which was 2.2 eV too low. Three more were stopped unfinished.", "properties": {"electron barrier": {"bar": "missed, with an error in a change of substrate of 0.63 eV, against a bar of 0.40 and 1.31 for predicting no change", "least_change_taken_as_resolved": "0.65 eV"}, "hole barrier": {"bar": "missed, with an error in a change of substrate of 0.80 eV, against a bar of 0.40 and 1.71 for predicting no change", "least_change_taken_as_resolved": "0.8 eV"}}, "failed": {"a barrier's change between two metals on one substrate": "an error of 0.44 eV, against a bar of 0.40 and 0.38 for predicting no change", "work of separation": "an error in a change of 1.04 J/m², against a bar of 0.45 and 0.54 for predicting no change"}}, "warnings": ["Nothing tests how far the two crystals would react in time, or whether this interface could be grown. Other faces, endings or oxygen contents can give very different values."], "caution": "Some of these results are doubtful; see the notes after them.", "substrate": {"formula": "AgCoO2", "space_group": "P6_3/mmc", "face": "(0001)", "cells_in_the_ending": 2, "outer_planes_before_relaxing": "Ag, O₂ at 2.1 Å", "on_the_relaxed_bare_face": "each element's outermost atom lies at a depth of 0.0 Å for Ag, 1.7 Å for O and 2.7 Å for Co", "hse06_gap_eV": 2.8, "r2scan_rvv10_gap_without_spin_orbit_coupling_eV": 1.12, "spin_orbit_coupling_included": true, "bare_ionisation_energy_eV": 5.27, "bare_electron_affinity_eV": 2.47}, "film": {"formula": "In", "space_group": "I4/mmm", "face": "(101)", "cells_in_the_ending": 1, "outer_planes_before_relaxing": "In, In at 2.7 Å", "note": "The lattice lengths are the unstrained crystal's, and the bare levels the strained film's.", "bare_work_function_eV": 3.95}, "fit": "3 cells of In(101) on 4 of AgCoO₂(0001), with [10-1] along [1-210], in 28.2 Å² and 79 atoms; the film is strained by −0.4% and −1.0% in the plane and +1.4% along its normal", "values": {"electron_barrier_eV": 1.46, "hole_barrier_eV": 1.34, "work_of_separation_J_per_m2": 2.28, "shortest_distance_across_A": 2.14, "interface_dipole_eV": 0.02}, "standard_errors": {}, "definitions": {"electron_barrier_eV": "The substrate's conduction edge less the Fermi level.", "hole_barrier_eV": "The Fermi level less the substrate's valence edge.", "work_of_separation_J_per_m2": "The energy to part the interface into two relaxed slabs, with the film still strained.", "shortest_distance_across_A": "The shortest distance between an atom of the substrate and one of the film.", "interface_dipole_eV": "How far joining raises the film's levels against the substrate's, from where a common vacuum level puts them."}, "search": ["the learned potential PET-MAD, with D3's dispersion, relaxed 30 placings, and has a work of separation of 2.22 J/m² for this one", "AgCoO₂(0001) is made neutral by a partly filled outer plane, and ends, before relaxing and in 2 cells of its face, in Ag, O₂ at 2.1 Å"], "other_endings": [], "bonding": "shortest distance across 2.14 Å (In–O, the film's atom first); contacts within 1.17 times their covalent radii and 0.7 Å of both atoms' shortest: In–O 3.5 per nm² at 2.14 Å, In–Ag 14.2 per nm² at 2.75–2.79 Å", "structure": {"cell_A": [[2.853, 4.941, 0.0], [-5.706, 0.0, 0.0], [0.0, 0.0, 50.4]], "symbols": "Ag O O Co Co O O Ag Ag O O Co Co O O Ag Ag O O Co Co O O Ag Ag O O Co Co O O Ag Ag O O Co Co O O Ag Ag O O Co Co O O Ag Ag O O Co Co O O Ag Ag O O Co Co O O Ag In In In In In In In In In In In In In In In", "substrate_atoms": 64, "positions_from_the_learned_potential_A": [[-4.27, 0.67, 6.8], [-1.43, 4.15, 8.52], [-2.85, 1.62, 8.48], [-2.85, 0.0, 9.48], [-1.43, 2.48, 9.42], [-1.43, 0.84, 10.4], [-2.85, 3.28, 10.39], [-1.43, 0.82, 12.5], [-2.85, 3.29, 12.5], [-1.43, 0.82, 14.6], [-2.85, 3.29, 14.6], [-2.85, 0.0, 15.56], [-1.43, 2.47, 15.56], [-1.43, 4.12, 16.51], [-2.85, 1.65, 16.51], [-1.43, 4.12, 18.62], [-2.85, 1.65, 18.62], [-1.43, 4.12, 20.72], [-2.85, 1.65, 20.72], [-2.85, 0.0, 21.68], [-1.43, 2.47, 21.68], [-1.43, 0.82, 22.64], [-2.85, 3.29, 22.64], [-1.43, 0.82, 24.74], [-2.85, 3.29, 24.74], [-1.43, 0.83, 26.83], [-2.86, 3.3, 26.83], [-2.87, 0.0, 27.78], [-1.43, 2.49, 27.79], [-1.43, 4.13, 28.73], [-2.86, 1.65, 28.72], [-2.9, 1.66, 30.91], [-1.42, 0.67, 6.8], [1.43, 4.15, 8.52], [-0.0, 1.62, 8.48], [-0.0, 0.0, 9.48], [1.43, 2.48, 9.42], [-4.28, 0.84, 10.4], [-0.0, 3.28, 10.39], [-4.28, 0.82, 12.5], [-0.0, 3.29, 12.5], [-4.28, 0.82, 14.6], [-0.0, 3.29, 14.6], [0.0, 0.0, 15.56], [1.43, 2.47, 15.56], [1.43, 4.12, 16.51], [-0.0, 1.65, 16.51], [1.43, 4.12, 18.62], [-0.0, 1.65, 18.62], [1.43, 4.12, 20.72], [-0.0, 1.65, 20.72], [0.0, 0.0, 21.68], [1.43, 2.47, 21.68], [-4.28, 0.82, 22.64], [-0.0, 3.29, 22.64], [-4.28, 0.82, 24.74], [-0.0, 3.29, 24.74], [-4.29, 0.83, 26.83], [-0.01, 3.3, 26.83], [-5.7, 0.0, 27.78], [1.42, 2.47, 27.78], [1.42, 4.12, 28.72], [-0.0, 1.65, 28.72], [-0.06, 1.73, 30.91], [-0.49, 0.96, 43.6], [-4.28, 0.97, 40.88], [-2.38, 4.29, 38.2], [-0.54, 0.99, 35.51], [-1.49, 2.81, 33.0], [-3.34, 2.6, 43.6], [-1.43, 2.62, 40.88], [-2.38, 1.0, 38.2], [-3.35, 2.69, 35.5], [1.43, 4.17, 30.88], [-0.49, 4.25, 43.6], [1.42, 4.27, 40.88], [0.48, 2.64, 38.2], [-0.39, 4.27, 35.59], [-4.34, 0.88, 33.12]], "relaxed_positions_A": [[-4.27, 0.67, 6.8], [-1.43, 4.15, 8.52], [-2.85, 1.62, 8.48], [-2.85, 0.0, 9.48], [-1.43, 2.48, 9.42], [-1.43, 0.84, 10.4], [-2.85, 3.28, 10.39], [-1.43, 0.82, 12.5], [-2.85, 3.29, 12.5], [-1.43, 0.82, 14.6], [-2.85, 3.29, 14.6], [-2.85, 0.0, 15.56], [-1.43, 2.47, 15.56], [-1.43, 4.12, 16.51], [-2.85, 1.65, 16.51], [-1.43, 4.12, 18.62], [-2.85, 1.65, 18.62], [-1.43, 4.12, 20.72], [-2.85, 1.65, 20.72], [-2.85, 0.0, 21.68], [-1.43, 2.47, 21.68], [-1.43, 0.82, 22.64], [-2.85, 3.29, 22.64], [-1.43, 0.82, 24.74], [-2.85, 3.29, 24.74], [-1.43, 0.83, 26.84], [-2.85, 3.3, 26.84], [-2.87, 0.0, 27.8], [-1.43, 2.49, 27.8], [-1.43, 4.12, 28.76], [-2.86, 1.65, 28.74], [-2.9, 1.65, 30.9], [-1.42, 0.67, 6.8], [1.43, 4.15, 8.52], [-0.0, 1.62, 8.48], [-0.0, 0.0, 9.48], [1.43, 2.48, 9.42], [-4.28, 0.84, 10.4], [-0.0, 3.28, 10.39], [-4.28, 0.82, 12.5], [0.0, 3.29, 12.5], [-4.28, 0.82, 14.6], [0.0, 3.29, 14.6], [0.0, 0.0, 15.56], [1.43, 2.47, 15.56], [1.43, 4.12, 16.51], [0.0, 1.65, 16.51], [1.43, 4.12, 18.62], [0.0, 1.65, 18.62], [1.43, 4.12, 20.72], [0.0, 1.65, 20.72], [0.0, 0.0, 21.68], [1.43, 2.47, 21.68], [-4.28, 0.82, 22.64], [0.0, 3.29, 22.64], [-4.28, 0.82, 24.74], [0.0, 3.29, 24.74], [-4.28, 0.83, 26.84], [-0.01, 3.3, 26.84], [-5.69, 0.0, 27.8], [1.42, 2.47, 27.79], [1.42, 4.12, 28.76], [0.0, 1.66, 28.73], [-0.05, 1.74, 30.88], [-0.58, 1.05, 43.73], [-4.37, 1.07, 41.0], [-2.47, 4.38, 38.33], [-0.48, 0.97, 35.59], [-1.47, 2.78, 33.01], [-3.44, 2.7, 43.73], [-1.52, 2.71, 41.0], [-2.47, 1.09, 38.33], [-3.32, 2.64, 35.57], [1.45, 4.16, 30.89], [-0.58, 4.34, 43.73], [1.33, 4.36, 41.0], [0.38, 2.74, 38.33], [-0.39, 4.25, 35.64], [-4.38, 0.85, 33.1]], "largest_force_eV_per_A": 0.027}, "notes_on_the_results": {"known_limit": "Against measurements of liquid metals on crystals with a gap, this method's works of separation did worse than predicting no change. They are those of ideal, clean faces, and can be many times the measured ones, above all on diamond, SiC and nitrides. ", "warnings": ["Alone, the slab of AgCoO₂ has states deep in its gap, as a face that isn't fully reconstructed does. Its bare levels, the dipole and the work may therefore be far from a real surface's, and so may the line-up where the crystals hardly bond.", "The joined cell has rearranged, moving an atom of In in In by 2.0 Å, and another search could end elsewhere.", "Alone, the slab of AgCoO₂ has rearranged, moving an atom of Ag by 1.6 Å. Its bare levels are that slab's, and the work is measured against it.", "The calculated cell of In differs in shape from its measured one by over 5%, so the fit and the strains may not be the real crystal's."]}, "run_times": ["structure search with the learned potential PET-MAD and D3 (79 atoms): 190 s on 16 vCPUs (AMD EPYC).", "r²SCAN+rVV10 potentials and edges of a bulk crystal in our DFT code (8 atoms): 4 s on 16 vCPUs (AMD EPYC).", "HSE06 band edges of a bulk crystal in our DFT code (8 atoms): 9 s on 16 vCPUs (AMD EPYC).", "r²SCAN+rVV10 relaxation of a slab in our DFT code, 3 runs (15 to 79 atoms): 34 to 292 s each on 16 vCPUs (Intel Xeon).", "r²SCAN+rVV10 single point of a slab in our DFT code, 3 runs (15 to 79 atoms): 35 to 502 s each on 16 vCPUs (AMD EPYC, Intel Xeon)."]}